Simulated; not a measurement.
{"material": "amorphous AlTaO₄ on InP", "family": "amorphous insulators on silicon, germanium and other cubic channels", "design": {"channel": "InP", "host": "Ta", "guest": "Al", "share": 0.5, "nitrogen": 0}, "what": "one cell of amorphous AlTaO₄", "formula": "Al18Ta18O72", "method": "Quenched from the melt with the learned potential PET-MAD, which also gave the vibrations, and relaxed with its cell in r²SCAN (our DFT code). The gap with vibrations is from one snapshot, so its difference from the gap at rest is noisy. A gap is at Γ. It passes over one filled level for every 20 anions, and up to as many empty ones that are spread over fewer than ten atoms. The optical permittivity is from r²SCAN in VASP.", "check_against_measurements": {"summary": "This method failed its check, against internal photoemission from one group on 12 channels and photoemission from seven groups on silicon. Between channels, a change in the insulator's conduction edge over the channel's valence edge was 0.68 eV off (root mean square), where 0.5 was allowed and predicting no change gives 0.70. A change of insulator was 0.69 eV off for electrons, against 0.64, and 0.87 for holes, against 0.92. Without silica, both were about twice as far off as predicting no change. Against internal photoemission, the conduction edges of insulators other than silica lay 0.5 eV too low on silicon, on average, and 0.5 eV too high on germanium. Barriers for holes were 0.7 eV too high on average, and Al₂O₃'s and HfO₂'s on silicon 0.9 to 2.3 eV too high. Nine of the alloy channels weren't compared, SiGe among them. The channel's gap, which the barrier for electrons subtracts, is unchecked, as are the density, the permittivity and the bonds.", "properties": {}}, "caveats": ["By our own rule, a cell is partly crystallised if its cations' strongest Bragg peak is over half a perfect crystal's. Glassy ones have 0.15 to 0.4 of it, and some lie between.", "The hybrid's gaps of these glasses can miss those of real films by about 2 eV either way. Silica's is 9.9 eV against a measured 8.9 (Afanas'ev and Stesmans, 2000)."], "quench_ps": 13.8, "partly_crystallised": false, "density_g_cm3": 5.367, "optical_permittivity_zz": 3.263, "gap_ev": {"r2scan": 4.123, "hse06": 5.279, "dielectric_dependent_pbe0": 6.609, "dielectric_dependent_pbe0_with_vibrations": 6.359}, "cations": {"Al": {"anions_around": 4.333, "median_bond_angstrom": 1.781}, "Ta": {"anions_around": 5.667, "median_bond_angstrom": 1.963}}, "largest_force_left_ev_angstrom": 0.033, "structure_from_learned_potential": {"lattice_angstrom": [[11.479, 0.0, 0.0], [0.0, 11.479, 0.0], [0.0, 0.0, 11.479]], "sites_fractional": [["Ta", 0.7658, 0.6503, 0.4781], ["Al", 0.4887, 0.7456, 0.4401], ["Ta", 0.9034, 0.8324, 0.6779], ["O", 0.2657, 0.0104, 0.3197], ["Al", 0.0537, 0.0078, 0.5383], ["O", 0.2409, 0.5003, 0.2255], ["Al", 0.1453, 0.2455, 0.0461], ["O", 0.4691, 0.6776, 0.8251], ["O", 0.4335, 0.1585, 0.426], ["O", 0.1114, 0.3862, 0.0888], ["O", 0.24, 0.6923, 0.7588], ["Ta", 0.8378, 0.5184, 0.2417], ["O", 0.5236, 0.3202, 0.5879], ["O", 0.927, 0.9088, 0.5171], ["O", 0.7596, 0.509, 0.3831], ["O", 0.7787, 0.7506, 0.6105], ["O", 0.8686, 0.3397, 0.2514], ["O", 0.4205, 0.8858, 0.4151], ["Al", 0.6528, 0.5538, 0.0689], ["Ta", 0.097, 0.5397, 0.1388], ["Al", 0.2606, 0.9109, 0.4537], ["Al", 0.1523, 0.3874, 0.5438], ["O", 0.4688, 0.2567, 0.0752], ["O", 0.1533, 0.7006, 0.1666], ["Ta", 0.0178, 0.1103, 0.7909], ["O", 0.4128, 0.0574, 0.9256], ["O", 0.6001, 0.0912, 0.8058], ["Al", 0.1574, 0.7885, 0.6675], ["Ta", 0.227, 0.8129, 0.0676], ["O", 0.3302, 0.9305, 0.0947], ["O", 0.002, 0.5359, 0.2758], ["O", 0.9722, 0.0058, 0.9084], ["O", 0.31, 0.4776, 0.8964], ["O", 0.9273, 0.5345, 0.0788], ["O", 0.2718, 0.8045, 0.5677], ["Ta", 0.3171, 0.5228, 0.3648], ["O", 0.0374, 0.7279, 0.586], ["Ta", 0.5997, 0.235, 0.7023], ["O", 0.5769, 0.7008, 0.0593], ["Ta", 0.4061, 0.7757, 0.7119], ["Ta", 0.7751, 0.0258, 0.2723], ["O", 0.0626, 0.9178, 0.6964], ["O", 0.93, 0.9835, 0.2552], ["O", 0.9148, 0.4596, 0.8412], ["O", 0.7242, 0.341, 0.7205], ["Ta", 0.9164, 0.6058, 0.9218], ["Ta", 0.4168, 0.3617, 0.9528], ["O", 0.043, 0.4104, 0.6454], ["O", 0.3297, 0.915, 0.7607], ["O", 0.3196, 0.6856, 0.9988], ["O", 0.2116, 0.0289, 0.5485], ["Ta", 0.1103, 0.0337, 0.2557], ["O", 0.4043, 0.6568, 0.3505], ["O", 0.7217, 0.8931, 0.1775], ["O", 0.8752, 0.2984, 0.5249], ["O", 0.6915, 0.1372, 0.6044], ["O", 0.8983, 0.7812, 0.0228], ["O", 0.0541, 0.1013, 0.4083], ["O", 0.8326, 0.1313, 0.3998], ["O", 0.0335, 0.1861, 0.2151], ["O", 0.4172, 0.1289, 0.6775], ["Al", 0.2315, 0.6073, 0.8858], ["O", 0.8084, 0.945, 0.7421], ["O", 0.7377, 0.1491, 0.1802], ["Al", 0.2707, 0.139, 0.6388], ["Ta", 0.7288, 0.7874, 0.057], ["Al", 0.006, 0.8906, 0.9978], ["O", 0.6361, 0.719, 0.4134], ["O", 0.5019, 0.3121, 0.8314], ["O", 0.0804, 0.3404, 0.4146], ["O", 0.6889, 0.8809, 0.9351], ["O", 0.0426, 0.2227, 0.9354], ["O", 0.5397, 0.8913, 0.7385], ["Al", 0.6673, 0.9537, 0.8005], ["Ta", 0.9679, 0.2456, 0.3565], ["Al", 0.4654, 0.6445, 0.9698], ["O", 0.9339, 0.7184, 0.8015], ["O", 0.9621, 0.1022, 0.6227], ["O", 0.9127, 0.2427, 0.7705], ["O", 0.1151, 0.8775, 0.3935], ["O", 0.5145, 0.4998, 0.0097], ["O", 0.2222, 0.5152, 0.4946], ["O", 0.0925, 0.9228, 0.1272], ["O", 0.0938, 0.5929, 0.9587], ["O", 0.2098, 0.1258, 0.1284], ["O", 0.4813, 0.7104, 0.5847], ["Al", 0.8294, 0.1504, 0.5539], ["Al", 0.767, 0.2922, 0.1361], ["Al", 0.4478, 0.0189, 0.7801], ["Ta", 0.3723, 0.1138, 0.0642], ["O", 0.2842, 0.2523, 0.9737], ["O", 0.4102, 0.3956, 0.3864], ["O", 0.4785, 0.0657, 0.1881], ["O", 0.7506, 0.6443, 0.176], ["O", 0.267, 0.2811, 0.5661], ["O", 0.8092, 0.2917, 0.9974], ["Al", 0.92, 0.3133, 0.9078], ["Al", 0.0025, 0.7898, 0.4483], ["O", 0.1345, 0.8289, 0.9369], ["O", 0.8192, 0.5321, 0.5975], ["Al", 0.4096, 0.2911, 0.4976], ["O", 0.7527, 0.6127, 0.9558], ["Ta", 0.4726, 0.0305, 0.3436], ["Ta", 0.8785, 0.397, 0.6606], ["O", 0.631, 0.005, 0.3678], ["O", 0.1694, 0.1399, 0.7541], ["O", 0.8888, 0.7064, 0.3884], ["O", 0.705, 0.4342, 0.1512]]}, "structure_after_r2scan": {"lattice_angstrom": [[11.131, -0.133, -0.102], [-0.133, 11.47, 0.302], [-0.102, 0.302, 11.871]], "sites_fractional": [["Ta", 0.7748, 0.6473, 0.4794], ["Al", 0.4933, 0.7493, 0.4454], ["Ta", 0.9038, 0.8328, 0.6804], ["O", 0.2807, 0.0187, 0.3296], ["Al", 0.0476, 0.0297, 0.5377], ["O", 0.2517, 0.4975, 0.2157], ["Al", 0.1371, 0.235, 0.0591], ["O", 0.4759, 0.6696, 0.8196], ["O", 0.4478, 0.1684, 0.4258], ["O", 0.1101, 0.3792, 0.0936], ["O", 0.2409, 0.6997, 0.7637], ["Ta", 0.8366, 0.5076, 0.238], ["O", 0.52, 0.325, 0.5883], ["O", 0.9379, 0.9181, 0.5186], ["O", 0.7729, 0.5136, 0.3799], ["O", 0.7833, 0.7562, 0.6014], ["O", 0.8684, 0.3321, 0.2378], ["O", 0.4278, 0.891, 0.4275], ["Al", 0.652, 0.5491, 0.0676], ["Ta", 0.0992, 0.533, 0.1329], ["Al", 0.2674, 0.915, 0.4624], ["Al", 0.1405, 0.3827, 0.5314], ["O", 0.4933, 0.2444, 0.0477], ["O", 0.1619, 0.6941, 0.1628], ["Ta", 0.0132, 0.1056, 0.7884], ["O", 0.3949, 0.047, 0.9251], ["O", 0.5939, 0.0892, 0.8134], ["Al", 0.1769, 0.8323, 0.6949], ["Ta", 0.2368, 0.8087, 0.0674], ["O", 0.3432, 0.9226, 0.1094], ["O", 0.0051, 0.5306, 0.2676], ["O", 0.9669, 0.0083, 0.9142], ["O", 0.3065, 0.4814, 0.8994], ["O", 0.9238, 0.5299, 0.0768], ["O", 0.2789, 0.8137, 0.5791], ["Ta", 0.3147, 0.5296, 0.3563], ["O", 0.0513, 0.7572, 0.6117], ["Ta", 0.5899, 0.2321, 0.7031], ["O", 0.5734, 0.6941, 0.0546], ["Ta", 0.4123, 0.7715, 0.7081], ["Ta", 0.7704, 0.0133, 0.2702], ["O", 0.0557, 0.9417, 0.7147], ["O", 0.9325, 0.9793, 0.2656], ["O", 0.9166, 0.4562, 0.843], ["O", 0.7155, 0.3381, 0.733], ["Ta", 0.9118, 0.5964, 0.9199], ["Ta", 0.4168, 0.3591, 0.9434], ["O", 0.0392, 0.4035, 0.637], ["O", 0.3145, 0.9087, 0.7591], ["O", 0.3234, 0.6887, 0.9912], ["O", 0.2085, 0.03, 0.5536], ["Ta", 0.119, 0.019, 0.2555], ["O", 0.3983, 0.6701, 0.3575], ["O", 0.721, 0.8914, 0.1709], ["O", 0.8401, 0.311, 0.5344], ["O", 0.6801, 0.1361, 0.6093], ["O", 0.898, 0.7792, 0.0252], ["O", 0.0653, 0.0962, 0.3965], ["O", 0.8336, 0.1357, 0.3987], ["O", 0.042, 0.1763, 0.2008], ["O", 0.4141, 0.1271, 0.6807], ["Al", 0.2294, 0.6114, 0.8857], ["O", 0.8092, 0.9494, 0.7385], ["O", 0.7408, 0.1425, 0.1809], ["Al", 0.2663, 0.1447, 0.6377], ["Ta", 0.7282, 0.7862, 0.0561], ["Al", 0.0074, 0.8918, 0.0017], ["O", 0.6411, 0.718, 0.4128], ["O", 0.4812, 0.3132, 0.8166], ["O", 0.0604, 0.3292, 0.4129], ["O", 0.6871, 0.8804, 0.9334], ["O", 0.0446, 0.2186, 0.9381], ["O", 0.5339, 0.8948, 0.7416], ["Al", 0.6689, 0.9577, 0.8015], ["Ta", 0.9687, 0.2288, 0.3345], ["Al", 0.4659, 0.6361, 0.9608], ["O", 0.9244, 0.7194, 0.8057], ["O", 0.9584, 0.1205, 0.6139], ["O", 0.9085, 0.239, 0.7729], ["O", 0.1308, 0.8713, 0.3862], ["O", 0.5163, 0.4924, 0.0028], ["O", 0.2072, 0.5117, 0.4724], ["O", 0.0931, 0.9157, 0.1318], ["O", 0.0932, 0.5948, 0.9613], ["O", 0.2193, 0.1124, 0.1321], ["O", 0.4874, 0.7096, 0.5877], ["Al", 0.8161, 0.1592, 0.5471], ["Al", 0.7584, 0.2875, 0.1276], ["Al", 0.4361, 0.0149, 0.7866], ["Ta", 0.38, 0.1101, 0.0603], ["O", 0.2838, 0.251, 0.9885], ["O", 0.4165, 0.4093, 0.3859], ["O", 0.4811, 0.0785, 0.1953], ["O", 0.7502, 0.6371, 0.1703], ["O", 0.2632, 0.2805, 0.5528], ["O", 0.8048, 0.292, 0.9951], ["Al", 0.9185, 0.3048, 0.9057], ["Al", 0.0182, 0.7992, 0.467], ["O", 0.1386, 0.8392, 0.9422], ["O", 0.8118, 0.5354, 0.6037], ["Al", 0.412, 0.2972, 0.49], ["O", 0.7471, 0.6078, 0.9535], ["Ta", 0.4686, 0.0399, 0.3462], ["Ta", 0.87, 0.3925, 0.661], ["O", 0.6341, 0.9967, 0.3677], ["O", 0.1675, 0.1498, 0.7509], ["O", 0.91, 0.7086, 0.4082], ["O", 0.6963, 0.4256, 0.1513]]}, "run_times": ["r²SCAN and HSE06 on the channel's crystal in our DFT code (8 atoms): 28 s on 16 vCPUs (AMD EPYC).", "melt, quench and vibrations of the glass with PET-MAD, 6 runs (108 atoms): 1,697 to 1,790 s each on 4 vCPUs (AMD EPYC).", "r²SCAN relaxation of the glass in our DFT code, 6 runs (108 atoms): 125 to 575 s each on 16 vCPUs (AMD EPYC).", "levels of the glass in our DFT code, once with HSE06 and twice with dielectric-dependent PBE0, 6 runs (108 atoms): 189 to 618 s each on 16 vCPUs (AMD EPYC, Intel Xeon).", "melt and quench of the insulator on the channel with PET-MAD, 10 runs (250 atoms): 1,145 to 1,664 s each on 16 vCPUs (AMD EPYC).", "r²SCAN relaxation of the stack in our DFT code, 10 runs (250 atoms): 210 to 561 s each on 16 vCPUs (AMD EPYC, Intel Xeon)."]}